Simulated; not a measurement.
{"formula": "LaY3Au2", "space_group": "Pmc2_1", "property": "orbital make-up of the electronic states", "method": {"name": "r²SCAN, with Löwdin's projections of the states", "program": "our DFT code", "known_error": "In our tests on 61 crystals, our DFT code and VASP agreed within 0.05 eV on a centre and 1 point on a share nine times in ten, but another choice of orbitals often changes a share by 10 to 60% of itself, and typically moves a centre by 0.1 eV, or by 0.3 for an early metal's d and 0.7 for a metal's p."}, "notes": ["Our DFT code projects the states on free atoms' orbitals, made orthogonal by Löwdin's method, and our own script averages over energy, so counts and shares are approximate.", "A shell's centre is the mean energy of the middle 80% of its filled states, over all its element's atoms, and its marks are the means around their 10% and 90% points. Its count includes its share of the bonds, so a formally empty shell has one too.", "Energies are from the Fermi level, and states are counted down to −12 eV, or −17 for La 5d and Y 4d. A shell may have gaps between its marks, so its centre is a mean and needn't be a level. Weight in a distant band can pull a mark far out, and the centre too.", "Densities of states are of both spins, and are converged to about 5%, except beside narrow peaks and in dips. Those at the Fermi level are averaged over about 0.1 eV, so beside a steep edge they take in its tail.", "The rest of the states lies in shells that aren't named, such as most elements' outer s, or in no orbital, as between the atoms. Most metals' empty p shells aren't projected on, so their neighbours' counts and shares take in part of that weight.", "The d shells of La and Y are wide enough to take in part of the neighbours' states, so their weight in the filled states and at the Fermi level can be too high.", "The f shell of La is empty in the free atom, so its count is mixed in from other states, and its weight in the filled states and at the Fermi level depends much on the projection.", "These states are calculated without spin–orbit coupling, which would split Au 5d."], "structure": {"cell": {"a": 5.022, "b": 9.059, "c": 7.233}, "sites": [["La", "2a", 0, 0.0787, 0], ["Y", "2a", 0, 0.3374, 0.3617], ["Y", "2b", 0.5, 0.1692, 0.656], ["Y", "2b", 0.5, 0.4288, 0.0196], ["Au", "2a", 0, 0.3523, 0.7583], ["Au", "2b", 0.5, 0.1623, 0.2565]], "relaxed_in": "r²SCAN", "starting_structure": "a calculated one from the Alexandria database"}, "values": {"filled_shells": {"La 5d": {"electrons_per_atom": 2.4, "centre_eV": -1.53, "lower_mark_eV": -5.0, "upper_mark_eV": -0.2}, "La 4f": {"electrons_per_atom": 0.1, "centre_eV": -1.55, "lower_mark_eV": -5.0, "upper_mark_eV": -0.1}, "Y 4d": {"electrons_per_atom": 2.1, "centre_eV": -1.63, "lower_mark_eV": -5.0, "upper_mark_eV": -0.2}, "Au 5d": {"electrons_per_atom": 9.5, "centre_eV": -5.04, "lower_mark_eV": -5.3, "upper_mark_eV": -4.8}}, "states_at_the_fermi_level_per_eV_per_atom": 0.92, "mean_states_per_eV_per_atom_in_ranges_from_the_fermi_level": {"−1.5 to 0 eV": 0.79, "−0.3 to 0 eV": 1.01, "0 to 0.3 eV": 0.65, "0 to 1.5 eV": 1.12}, "shares_at_the_fermi_level_percent": {"Y 4d": 52, "La 5d": 21, "Au 5d": 3, "La 4f": 2, "the rest": 22}, "states_at_the_fermi_level_per_eV_per_atom_of_its_element": {"La 5d": 1.16, "La 4f": 0.13, "Y 4d": 0.96, "Au 5d": 0.08}}, "ground_state": {"method": "r²SCAN", "program": "our DFT code", "energy_above_hull_meV_per_atom": 19, "magnetic_order": "none"}, "notes_on_the_results": {"notes": ["Within 1.5 eV of the Fermi level the density of states, per eV and atom and averaged over about 0.1 eV, is highest (1.92) at +0.95 eV. Within 1.5 eV of the Fermi level it is lowest (0.31) at −1.10 eV."]}, "run_times": {"this_property": ["Our DFT code, r²SCAN single point with density of states (12 atoms, 140 k-points, 936-point k-mesh for the density of states): 1.9 min on 16 vCPUs (AMD EPYC)."]}}